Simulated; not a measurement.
{"formula": "Na2CaMnBr6", "space_group": "R3", "property": "magnetic ground state among collinear orders", "method": {"name": "r²SCAN+U+rVV10 (U = 1.7 eV on Mn)", "program": "dft", "known_error": "On oxides and halides with a U in our tests, it told rightly whether a magnet has a net moment or is an antiferromagnet in 158 of 184, missed measured ordered moments by 0.3 μB on average, and gave an order to 10 of 11 that really have none. Its competing phases and elements may have used any of our builds. Put on one zero, their energies agreed within 0.13 meV per atom in nine of ten, but about one magnetic run in fifty ended in another state."}, "notes": ["The moments are spins alone, and a site's is that within a sphere whose radius is about 0.4 of its atom's shortest bond.", "In our tests on five chlorides and bromides, the gap in r²SCAN with a U was up to 1.5 eV too narrow."], "caution": "Some of these results are doubtful; see the notes after them.", "structure": {"cell": {"a": 7.166, "c": 19.231}, "sites": [["Na", "3a", 0, 0, 0], ["Na", "3a", 0, 0, 0.4977], ["Ca", "3a", 0, 0, 0.1956], ["Mn", "3a", 0, 0, 0.694], ["Br", "9b", 0.0013, 0.3668, 0.4346], ["Br", "9b", 0.0421, 0.6836, 0.2727]], "relaxed_in": "r²SCAN+U+rVV10 (U = 1.7 eV on Mn)", "starting_structure": "a calculated one from the Alexandria database"}, "values": {"magnetic_order": "antiferromagnetic", "kind_of_order_is_decided_in_this_method": false, "net_moment_μB_per_formula_unit": 0.0, "site_moments_μB": {"Mn": [4.57, -4.57]}, "list_of_orders": [{"order": "the ground state's order (spins opposed in none of the Mn–Mn pairs at 7.17 Å and all at 7.63 Å)", "energy_meV_per_magnetic_atom": -0.5}, {"order": "spins opposed in 2/3 of the Mn–Mn pairs at 7.17 Å and 1/3 at 7.63 Å", "energy_meV_per_magnetic_atom": -0.4}, {"order": "spins opposed in 2/3 of the Mn–Mn pairs at 7.17 Å and 2/3 at 7.63 Å", "energy_meV_per_magnetic_atom": -0.3}, {"order": "parallel spins", "energy_meV_per_magnetic_atom": 0}]}, "ground_state": {"method": "r²SCAN+U+rVV10", "program": "dft", "energy_above_hull_meV_per_atom": 29}, "notes_on_the_results": {"notes": ["By their coarse meshes of k-points, the list's energies can be several meV off.", "The magnetic order is undecided, since the lowest states are too close to rank with confidence. One of them has a net moment of 5.0 μB per formula unit, and the values are for another. Spins are parallel out to 7.17 Å, and opposed in all of the Mn–Mn pairs at 7.63 Å and in all at 10.47 Å. The spins form alternating (001) layers, 6.4 Å apart. With its spins parallel, the net moment is 5.00 μB per formula unit, which counts the spin outside the spheres too. The spins lie 7.2 Å or more apart and hardly couple, so they would be paramagnetic at all but the lowest temperatures.", "This is the lowest state found from four collinear starts. The list's distances and energies, per Mn, are from rougher runs with fewer k-points, on the structure relaxed from parallel spins. With the full k-points, and relaxed only where that promised a gain, this state lies 0.4 meV per Mn below parallel spins. Relaxing this order promised next to no gain, so its structure is the one to which the parallel start relaxed. The gap depends on the order: in r²SCAN+U+rVV10 and on the same k-points, another state, with a net moment of 5.0 μB per formula unit, has a gap that is 0.20 eV narrower."]}}